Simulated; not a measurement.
{"fragment": "I2", "formula": "I2", "face": "NiSi(111)", "about": "Part of a network of reactions for the thermal atomic layer deposition of NiSi on itself. The slab was cut from the crystal at rev-vdW-DF2's lattice (a = 5.156, b = 3.364, c = 5.600 Å), and is 8.2 Å thick, with its lowest 57% of atoms held and Ni and Si outermost. In rev-vdW-DF2 it had the lowest surface energy, by only 1 to 3%, of 39 endings of 9 low-index faces that aren't polar, each in its smallest cell, at chemical potentials midway between those of the film's equilibria with its two neighbouring solids. In rev-vdW-DF2's tests of this slab with Cl, CO and an adatom, a finer k-mesh than the energies' moved an energy of adsorption by up to 0.01 eV (0.8%), a wider cell (where the site was the same) by 0.009 eV (0.7%), and more held layers by 0.03 eV (2.3%), where the percentages are of those energies' mean size.", "method": "Plane-wave PAW DFT. rev-vdW-DF2 made the structures and vibrations, from starts that learned potentials proposed, and r²SCAN+rVV10, optB88-vdW and RPBE are single points on those structures. optB88-vdW is close kin to rev-vdW-DF2, so their agreement shows little, and RPBE has no dispersion, so it binds large fragments too weakly. A star marks what is adsorbed. Each fragment is alone in its cell on a clean face, where a film that grows is crowded and rough. Energies are electronic, with no zero-point energy unless they say so. The slab is Ni42Si48, with its lowest 51 atoms held, in a cell of 1.16 nm² by 27.5 Å, with a dipole correction. Its k-mesh is 2×2 shifted for structures and 3×3 shifted for energies, which are extrapolated from a Gaussian smearing of 0.2 eV. Each energy had a search for lower electronic states. rev-vdW-DF2's also tested for a magnet, and the other methods have spin only where it found one. Free molecules and solids were relaxed in rev-vdW-DF2 too, in cells and meshes of their own, and each method has one cutoff for them and the slab. Atoms count as bonded within 1.22 times the sum of their covalent radii plus 0.1 Å, and hollows of different stacking aren't told apart. Wavenumbers are with the slab held still, so by the reduced mass the stretch of a bond to one of its atoms is too low, by up to about half where that atom is much the lighter.", "search": "The learned potential PET-MAD relaxed 40 starts, which were made by docking it at random sites. It then tried 16 changes to the lowest. Another learned potential relaxed 48 more starts. DFT relaxed 5 of the proposed structures.", "known_errors": ["Against 9 binding energies of H, O and small molecules on Ru, Rh and Ir, derived from measurements, the mean absolute error was 0.33 eV (29% of the mean size) in rev-vdW-DF2, 0.49 (43%) in r²SCAN+rVV10, 0.33 (29%) in optB88-vdW and 0.29 (25%) in RPBE. In rev-vdW-DF2, all of them were too strong. RPBE's error is mostly that of NH₃ and two alkanes, which it binds too weakly or not at all. In rev-vdW-DF2, 7 differences between them of over 0.2 eV (0.61 on average) were 25% off, and 100% had the right sign. So rev-vdW-DF2 missed our pass mark (0.2 eV and 25%, with differences under 50% off and 85% right in sign). Trends between faces are barely tested. No measured case had a halogen, a precursor or a large ligand, or was on Mo or a compound.", "A random 75 early fragments were searched again, about three times as hard and from another seed. In rev-vdW-DF2 that found a state over 0.1 eV lower (3% of a mean formation energy) in 6 of them, by at most 0.8 eV. The larger ones among them had had about 50 to 65 starts on PET-MAD, where later ones have 112."], "first_starts_that_became_something_else_on_PET-MAD": {"2 I*": 33}, "adsorption_energy_eV": {"reaction": "I2(g) → I2*", "rev-vdW-DF2": -1.0, "r²SCAN+rVV10": -1.05, "optB88-vdW": -1.01, "RPBE": -0.5, "range": "0.55 eV, 62% of their mean size (0.05 eV without RPBE)", "signs": "agree"}, "formation_energy_eV": {"reaction": "2 HI(g) → I2* + H2(g)", "rev-vdW-DF2": -0.98, "r²SCAN+rVV10": -0.95, "optB88-vdW": -1.05, "RPBE": -0.43, "range": "0.62 eV, 73% of their mean size (0.10 eV without RPBE)", "signs": "agree"}, "desorption": {"about": "Whole, by detailed balance with an ideal gas, assuming that every collision sticks with no barrier, on 15 sites a nm². It may react sooner. The adsorbate's atoms vibrate harmonically on a rigid slab, with imaginary modes and those under 50 cm⁻¹ raised to that, which understates the entropy of what is loosely bound.", "°C": [200, 300, 400], "rev-vdW-DF2_zero_point_change_on_adsorbing_eV": 0.01, "free_energy_of_adsorption_at_10_Pa_eV": {"rev-vdW-DF2": [0.15, 0.38, 0.6], "r²SCAN+rVV10": [0.09, 0.32, 0.55], "optB88-vdW": [0.14, 0.36, 0.59], "RPBE": [0.64, 0.87, 1.09]}, "log10_rate_constant_per_s": {"rev-vdW-DF2": [5.3, 7.0, 8.1], "r²SCAN+rVV10": [4.7, 6.5, 7.7], "optB88-vdW": [5.2, 6.9, 8.0], "RPBE": [10.5, 11.3, 11.8], "range": [5.8, 4.8, 4.1], "range_without_RPBE": [0.6, 0.5, 0.4]}}, "in_rev-vdW-DF2": {"bonded": "I to 1 Ni and 1 Si", "bonds_to_the_slab_Å": {"I2–Si(s)": [2.78], "I2–Ni(s)": [2.85]}, "own_bonds_Å": {"I1–I2": 2.95}, "bader_charge_e": -0.29, "bader_charges_e": {"I1": -0.26, "I2": -0.03}, "work_function_eV": {"clean": 4.92, "with_it": 5.87}, "d_band_centre_of_the_bonded_atoms_when_clean_eV": -2.02, "largest_move_of_a_slab_atom_Å": 0.08, "wavenumbers_cm-1": "7 8 36 55 65 127", "structure_Å": "I1 0.00 0.00 5.18; I2 0.32 0.04 2.24; Si(s) -0.90 0.42 -0.22; Ni(s) 1.38 1.05 -0.20"}, "doubts": ["Some of these results are doubtful; see the notes after them."], "notes_on_the_results": {"doubts": ["In DFT 4 of its 5 starts didn't stay whole, and the lowest of those became 2 I*, so this minimum may be a high and short-lived one, whose energy is no guide to how strongly the face binds it."]}, "run_times": ["a search for a fragment's poses with the learned potential PET-MAD (92 atoms): 190 s on 16 vCPUs (AMD EPYC).", "relaxations with a learned potential, and not DFT (92 atoms): 10 s on one shared H100.", "rev-vdW-DF2 relaxation of a slab, 6 runs (90 to 92 atoms): 40 to 1,006 s each on 16 vCPUs (AMD EPYC, Intel Xeon).", "rev-vdW-DF2 single point on a slab, with a search for lower electronic states, 3 runs (90 to 92 atoms): 25 to 306 s each on 16 vCPUs (AMD EPYC).", "r²SCAN+rVV10 single point on a slab, with a search for lower electronic states, 2 runs (90 to 92 atoms): 171 to 254 s each on 16 vCPUs (AMD EPYC, Intel Xeon).", "optB88-vdW single point on a slab, with a search for lower electronic states, 2 runs (90 to 92 atoms): 38 to 154 s each on 16 vCPUs (AMD EPYC, Intel Xeon).", "RPBE single point on a slab, with a search for lower electronic states, 2 runs (90 to 92 atoms): 40 to 62 s each on 16 vCPUs (AMD EPYC).", "rev-vdW-DF2 force constants of an adsorbate by finite differences in the DFT code (92 atoms): 131 s on 16 vCPUs (AMD EPYC)."]}